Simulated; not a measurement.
{"formula": "V2Co9Ni", "space_group": "P4/mmm", "property": "plasma frequency and Fermi velocity", "method": {"name": "r²SCAN", "program": "The DFT code and BoltzTraP2 26.3.1", "known_error": "In our tests on 28 metals, its plasma frequencies missed the measured ones by 13% in the median and were mostly too high, most of all in the magnets Fe and FeSn, at 1.7 and 2.6 times the measured."}, "notes": ["BoltzTraP2 interpolated the bands from 2464 irreducible k-points. The sums over the Fermi surface are at 300 K, without spin–orbit coupling. The plasma frequency is Drude's, unscreened. All electrons are taken to have one mean free path λ, which isn't calculated. Correlations that make electrons heavier are left out.", "These are the figures of the magnetic order that is given, and can change much with that order.", "The remaining notes are on the crystal's structure and ground state.", "r²SCAN puts the magnetic metals Cr, Fe and Co too low in energy beside many of their compounds, so one that has been made can seem unstable, most of all where that element is among its competing phases.", "r²SCAN can give a metal moments that are too large, or that the real one lacks, and can choose the wrong order."], "values": {"plasma_frequency_eV": 3.49, "rms_fermi_velocity_1e5_m_per_s": 2.35, "resistivity_times_mean_free_path_1e-16_ohm_m2": 11.4, "lowest_plasma_frequency_eV": 3.46, "highest_plasma_frequency_eV": 3.51, "resistivity_times_mean_free_path_along_best_axis_1e-16_ohm_m2": 11.4, "resistivity_times_mean_free_path_along_worst_axis_1e-16_ohm_m2": 11.5, "spin_polarisation_of_current_percent": -37}, "structure": {"cell": {"a": 3.505, "c": 10.6}, "sites": [["V", "2g", 0, 0, 0.3355], ["Co", "1c", 0.5, 0.5, 0], ["Co", "2e", 0, 0.5, 0.5], ["Co", "2h", 0.5, 0.5, 0.3329], ["Co", "4i", 0, 0.5, 0.162], ["Ni", "1a", 0, 0, 0]], "relaxed_in": "r²SCAN", "starting_structure": "a calculated one from the Alexandria database"}, "ground_state": {"method": "r²SCAN", "program": "dft", "energy_above_hull_meV_per_atom": 64, "magnetic_order": "ferrimagnetic"}, "notes_on_the_results": {"notes": ["The plasma frequency is 3.51 eV in the ab plane and 3.46 along c, with a root mean square of 3.49.", "The resistivity times λ is 11.4 × 10⁻¹⁶ Ω m² in the ab plane and 11.5 along c, with a harmonic mean of 11.4.", "The mean plasma frequency is 1.96 eV for the majority spin and 2.89 eV for the minority spin, which add in squares. In these sums the two spins have 0.05 and 0.87 states per eV and atom, with root-mean-square velocities of 5.80 and 2.00 × 10⁵ m/s. With one relaxation time, the current's spin polarisation is 37%, in favour of the minority spin."]}, "run_times": {"this_property": ["r²SCAN single point with band energies, 18 runs (12 atoms, 726 k-points, spin-polarised): from 13 s (bands at 72 k-points) to 72 s (bands at 320 k-points) on 16 vCPUs, summing to 8.8 min.", "BoltzTraP2, band interpolation and Boltzmann transport, 5 runs (12 atoms, 30 bands): from 11 s (72 irreducible k-points) to 57 s (2,464 irreducible k-points) on 4 vCPUs (Intel Xeon), summing to 1.8 min.", "Together these used 2.5 vCPU-hours."]}}